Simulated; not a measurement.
{"formula": "Ca2Ge3O8", "space_group": "C2/m", "property": "surface energy and band edges", "of": {"face": "(1 1 0)", "termination": "O, with O at 0.39 Å and CaGe at 0.64 Å beneath it as cut"}, "method": {"name": "r²SCAN on a slab, with HSE06 for the band edges that are marked so", "program": "dft", "known_error": "In our tests on ten faces, ionisation energies were on average 0.4 eV off in HSE06 and 0.8 in r²SCAN, and up to 1.1 and 1.7 too low (MgO), and seven faces' affinities 0.3 and 0.4 eV off on average, and up to 0.9 and 1.2; the surface energy is untested."}, "notes": ["The band edges are the crystal's own, and leave out the face's states in the gap.", "The cut breaks 6.8 Ca–O (2.27 Å) and 6.8 Ge–O (1.87 Å) bonds per nm², for the two new faces together.", "The slab is bare and stoichiometric. A learned potential (PET-OMat) chose its cut and starting positions, from which r²SCAN relaxed it, with its middle held. A reconstruction may have been missed.", "The remaining notes are on the crystal's structure and ground state.", "The gap in r²SCAN is typically 20 to 30% too narrow, by our tests."], "structure": {"cell": {"a": 11.143, "b": 5.88, "c": 4.92, "beta": 110.17}, "sites": [["Ca", "4i", 0.2771, 0, 0.8354], ["Ge", "2a", 0, 0, 0], ["Ge", "4h", 0, 0.2642, 0.5], ["O", "4i", 0.0972, 0, 0.4031], ["O", "4i", 0.3948, 0, 0.5387], ["O", "8j", 0.0983, 0.2205, 0.8899]], "relaxed_in": "r²SCAN", "starting_structure": "a calculated one from the Open Quantum Materials Database", "slab": {"atoms": 52, "thickness_A": 20.5, "surface_cell": {"a": 4.92, "b": 6.3, "gamma": 107.8}}}, "values": {"surface_energy_J_per_m2": 0.99, "ionisation_energy_eV": 7.24, "electron_affinity_eV": 3.35, "ionisation_energy_hse06_eV": 8.09, "electron_affinity_hse06_eV": 3.03, "gap_at_face_eV": 3.65, "filled_surface_states_above_valence_top_eV": 0.24, "tensile_surface_stress_averaged_over_directions_N_per_m": 2.7, "outer_atoms_move_out_from_slab_middle_A": {"O": 0.37}}, "ground_state": {"method": "r²SCAN", "program": "dft", "energy_above_hull_meV_per_atom": 18, "magnetic_order": "none"}, "run_times": {"this_property": ["The learned potential PET-OMat, first guess at the structure, which DFT may not use (13 atoms): 10 s on 4 vCPUs (Intel Xeon).", "The learned potential PET-OMat, screening and relaxations of candidate slabs, 3 runs (at most 128 atoms): from 63 s (1 face) to 7.7 min (15 faces) on 16 vCPUs (AMD EPYC), summing to 10 min.", "r²SCAN relaxation in a fixed cell, 6 runs (cell with vacuum): from 11 s (26 atoms, 12 k-points, 5 steps) to 33 s (52 atoms, 9 k-points, 5 steps) on 16 vCPUs (AMD EPYC), summing to 2.2 min.", "r²SCAN single point, 7 runs: from 5 s (13 atoms, 100 k-points) to 26 s (78 atoms, 9 k-points, cell with vacuum) on 16 vCPUs (AMD EPYC), summing to 1.7 min.", "r²SCAN single point, 5 runs: from 5 s (13 atoms, 81 k-points) to 21 s (39 atoms, 6 k-points, cell with vacuum) on 4 vCPUs (AMD EPYC), summing to 68 s.", "r²SCAN single point with band energies, 3 runs (cell with vacuum): from 29 s (39 atoms, 20 k-points, bands at 28 k-points) to 89 s (78 atoms, 9 k-points, bands at 20 k-points) on 16 vCPUs (AMD EPYC), summing to 2.9 min.", "r²SCAN single point with band energies, 2 runs (13 atoms, bands at 1 k-point): 7 s (32 k-points) and 8 s (48 k-points) on 4 vCPUs (AMD EPYC).", "HSE06 single point with band energies (13 atoms, 32 k-points, bands at 4 k-points): 9 s on 16 vCPUs (AMD EPYC).", "HSE06 single point, 3 runs (cell with vacuum): from 2.5 min (26 atoms, 9 k-points) to 13 min (52 atoms, 4 k-points) on 16 vCPUs (AMD EPYC), summing to 21 min.", "Together these used 10 vCPU-hours.", "These runs were for 3 cuts of its faces together."]}}